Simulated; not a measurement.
{"formula": "K2Os3NbO12", "space_group": "C2", "property": "Bader charges", "method": {"name": "r²SCAN, with Bader's analysis of the density", "program": "our DFT code", "known_error": "In our tests on over 100 crystals, our DFT code's and VASP's mean charges of an element differed by 0.01 e in the median, and by about 0.3 e at most, in perchlorates, where our DFT code's match a calculation with all the electrons."}, "notes": ["Sites are numbered by element in the order of the structure's list, and are given only where an element's atoms differ by 0.05 e or more.", "A Bader charge is not an oxidation state: in a salt it's usually smaller, and in an alloy it also counts how the atoms share the space.", "Our own script averages the atoms' charges, and gives any maximum of the density on a bond between two like atoms of a non-metal or metalloid to those atoms.", "The values leave out spin–orbit coupling.", "The remaining notes are on the crystal's structure and ground state.", "The magnetic orders were compared without spin–orbit coupling, which is strong on Os, and can change which is lowest.", "r²SCAN can choose the wrong magnetic order, or give one to a crystal that really has none."], "caution": "The crystal's structure or ground state is in some doubt; see the notes after the results.", "structure": {"cell": {"a": 12.341, "b": 7.194, "c": 7.26, "beta": 124.25}, "sites": [["K", "4c", 0.109, 0, 0.3547], ["Os", "2a", 0, 0.4257, 0], ["Os", "4c", 0.2424, 0.1771, 0.9812], ["Nb", "2b", 0, 0.4561, 0.5], ["O", "4c", 0.0674, 0.4193, 0.3127], ["O", "4c", 0.1163, 0.2215, 0.0466], ["O", "4c", 0.1226, 0.2214, 0.6814], ["O", "4c", 0.1241, 0.6085, 0.0543], ["O", "4c", 0.1311, 0.6229, 0.6953], ["O", "4c", 0.1905, 0.9215, 0.9527]], "relaxed_in": "r²SCAN", "starting_structure": "a calculated one from the Alexandria database"}, "values": {"mean_charges_e": {"K": 0.92, "Os": 2.57, "Nb": 2.85, "O": -1.03}, "charges_of_unlike_sites_e": {"Os1": 2.5, "Os2": 2.6, "O1": -1.1, "O2": -1.01, "O3": -1.04, "O4": -0.95, "O5": -1.11, "O6": -0.98}, "mean_basin_volumes_Å3": {"K": 23.2, "Os": 10.2, "Nb": 9.2, "O": 14.6}}, "ground_state": {"method": "r²SCAN", "program": "our DFT code", "energy_above_hull_meV_per_atom": 39, "magnetic_order": "antiferromagnetic"}, "notes_on_the_results": {"notes": ["The remaining notes are on the crystal's structure and ground state.", "The crystal's relaxation began in space group R-3m with 18 atoms in the primitive cell, and didn't keep that symmetry.", "Against the structure on which the magnetic orders were first compared, the lowest one's relaxation shifts atoms by up to 0.52 Å.", "Without a U, the gap in r²SCAN of a compound with moments on an open d shell can be several times too narrow."]}, "run_times": {"this_property": ["Our DFT code, r²SCAN single point with Bader charges (36 atoms, 256 k-points, spin-polarised): 5.2 min on 16 vCPUs (Intel Xeon)."]}}